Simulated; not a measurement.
{"material": "amorphous Be₀.₅Hf₀.₅O₀.₉₁N₀.₃₉ on monolayer MoS₂", "family": "amorphous insulators on monolayer channels", "design": {"channel": "MoS2", "host": "Hf", "guest": "Be", "share": 0.5, "nitrogen": 0.3}, "what": "one periodic stack of amorphous Be₀.₅Hf₀.₅O₀.₉₁N₀.₃₉ and monolayer MoS₂, with two interfaces", "formula": "Be29Hf29Mo12H8N24O55S24", "method": "A stack is periodic, with one perfect trigonal prismatic sheet of 12 formula units between the two faces of a film of the insulator. The film was melted and quenched alone by the learned potential PET-MAD, with every mass set to 25 u, and four hydrogens on each face, which extra anions balance (two H₂O in an oxide). Restraints kept it within 21 Å, the anions apart, and each hydrogen on an anion near its face. That potential, with D3's dispersion, laid the sheet on the film and set the stack's height. Then r²SCAN+rVV10 relaxed its atoms for up to about eight steps at Γ, and r²SCAN at one other k-point lined up the sheet and the film's middle by the potentials at their atoms. The insulator's edges are medians over 6 cells of the glass alone, which PET-MAD quenched and r²SCAN relaxed. They are from PBE0 with 1/ε∞ of exact exchange, in one snapshot of PET-MAD's zero-point and 300 K vibrations. The sheet is cut from the 2H crystal, as r²SCAN+rVV10 relaxes that. Its edges are the free sheet's in HSE06, each moved as spin–orbit coupling moves r²SCAN's. The code is our DFT code, but for the crystal, the spin–orbit shifts and the glass's ε∞, which are VASP's.", "check_against_measurements": {"summary": "This method failed its check, against 20 barriers for holes by photoemission on MoS₂ and WS₂ of one or more layers. A change of insulator was 1.31 eV off (root mean square), where 0.5 was allowed and predicting no change gives 1.28. The values were 1.0 eV off, and the worst, one each of TiO₂ and ZnO, 2.5 eV. Three changes of channel on silica were 0.95 eV off, against 0.57. Six conduction edges by internal photoemission were from 0.4 eV too low to 1.4 eV too high. These figures are from before hydrogen was tethered to the anions in the melt. The channel's gap, which the barrier for electrons subtracts, is unchecked, as are the density, the permittivity and the bonds.", "properties": {}}, "caveats": ["The barriers rest on the dipoles of the film's faces, which the potential and the assumed amount of hydrogen set, and the standard errors leave that out. The potential feels no long-range field, and nothing keeps a film unpolarised. So a stack's barriers are for the film's middle, between faces whose own can differ by 2 eV. An insulator that is grown on a sheet may meet it quite differently, and its screening of the sheet's gap isn't included.", "A stack has a gap if r²SCAN gives it over 0.3 eV at its one k-point. The others are averaged in, and the mean is unsound if they are the majority.", "By our own rule, a cell is partly crystallised if its cations' strongest Bragg peak is over half a perfect crystal's. Glassy ones have 0.15 to 0.4 of it, and some lie between.", "The hybrid's gaps of these glasses can miss those of real films by about 2 eV either way. Silica's is 9.9 eV against a measured 8.9 (Afanas'ev and Stesmans, 2000).", "The quick quench leaves defects in some films, such as molecules of water, or silicon with under four anions."], "against_photoemission": "This very pair wasn't compared. In the check's Hf₀.₆₄Al₀.₃₆O₁.₈₂ on multilayer MoS₂, the barrier for holes is 0.34 eV below one group's measured value. In the check's HfO₂ on multilayer MoS₂, the barrier for holes is 0.19 eV above the median of 2 series of measurements (whose values span 0.2 eV). Nitrogen moves the valence edge, and this design may miss by another amount.", "this_stack": {"electron_barrier_ev": 2.324, "hole_barrier_ev": 0.371, "r2scan_gap_at_one_k_point_ev": 0.748}, "mean_of_all_stacks": {"electron_barrier_ev": 2.311, "hole_barrier_ev": 0.383, "percent_with_a_gap": 100.0}, "partly_crystallised": false, "strongest_bragg_peak_of_the_cations": 0.129, "closest_pair_across_without_hydrogen": {"atoms": "S–O", "angstrom": 2.93}, "hydrogens_on_no_anion": 0, "oxygens_with_two_or_more_hydrogens": 0, "quench_ps": 14.7, "structure_from_learned_potential": {"lattice_angstrom": [[11.0, 0.0, 0.0], [-5.5, 9.526, 0.0], [0.0, 0.0, 23.947]], "sites_fractional": [["Mo", 0.1662, 0.6889, 0.0641], ["S", 0.8339, 0.3535, 0.9975], ["S", 0.8308, 0.3532, 0.1275], ["Mo", 0.3327, 0.0197, 0.0622], ["S", 0.0013, 0.688, 0.9978], ["S", 0.9976, 0.6863, 0.128], ["Mo", 0.1651, 0.186, 0.0621], ["S", 0.8347, 0.8553, 0.9974], ["S", 0.8329, 0.8537, 0.1273], ["Mo", 0.3334, 0.521, 0.0629], ["S", 0.9989, 0.188, 0.9983], ["S", 0.9998, 0.1863, 0.1281], ["Mo", 0.4992, 0.8535, 0.0628], ["S", 0.1653, 0.5232, 0.0004], ["S", 0.1668, 0.5208, 0.1286], ["Mo", 0.4996, 0.3531, 0.0609], ["S", 0.1657, 0.0197, 0.9973], ["S", 0.1672, 0.0213, 0.1275], ["Mo", 0.6674, 0.6889, 0.0615], ["S", 0.3313, 0.3538, 0.9969], ["S", 0.3321, 0.3525, 0.126], ["Mo", 0.8332, 0.0202, 0.0628], ["S", 0.4989, 0.6874, 0.9974], ["S", 0.5012, 0.6875, 0.1274], ["Mo", 0.666, 0.1866, 0.0618], ["S", 0.3317, 0.8522, 0.9982], ["S", 0.3341, 0.8557, 0.1282], ["Mo", 0.8341, 0.5205, 0.0619], ["S", 0.4989, 0.1853, 0.9963], ["S", 0.4999, 0.1871, 0.1262], ["Mo", 0.9998, 0.8536, 0.0628], ["S", 0.668, 0.5215, 0.9964], ["S", 0.6681, 0.5226, 0.1249], ["Mo", 0.9985, 0.3529, 0.0637], ["S", 0.666, 0.0192, 0.9976], ["S", 0.6664, 0.0213, 0.1273], ["O", 0.1751, 0.6683, 0.4787], ["O", 0.7824, 0.7072, 0.3146], ["Be", 0.6734, 0.2892, 0.7669], ["Be", 0.8294, 0.843, 0.7932], ["O", 0.9772, 0.0014, 0.4691], ["Be", 0.9405, 0.7786, 0.3267], ["O", 0.8242, 0.1779, 0.5714], ["Hf", 0.7627, 0.6895, 0.5669], ["Hf", 0.386, 0.0937, 0.4963], ["O", 0.5165, 0.4995, 0.7628], ["Hf", 0.3502, 0.7635, 0.5203], ["Be", 0.2984, 0.8527, 0.8384], ["Be", 0.2528, 0.7923, 0.6194], ["O", 0.1818, 0.4573, 0.4177], ["Be", 0.8721, 0.3965, 0.2963], ["Hf", 0.9118, 0.5309, 0.6613], ["N", 0.4249, 0.1955, 0.7255], ["O", 0.9631, 0.575, 0.8315], ["O", 0.1654, 0.4164, 0.8875], ["O", 0.5876, 0.0653, 0.388], ["O", 0.7676, 0.9239, 0.3632], ["Hf", 0.8179, 0.1308, 0.3889], ["O", 0.504, 0.3745, 0.2262], ["N", 0.3373, 0.1617, 0.5687], ["N", 0.0462, 0.7775, 0.2789], ["Be", 0.3846, 0.3218, 0.4044], ["O", 0.7422, 0.6911, 0.4733], ["Hf", 0.4161, 0.0734, 0.356], ["O", 0.999, 0.8386, 0.3874], ["N", 0.3639, 0.3824, 0.3465], ["O", 0.5902, 0.7883, 0.277], ["O", 0.2789, 0.6954, 0.8427], ["Hf", 0.4115, 0.3024, 0.7907], ["Be", 0.4632, 0.5237, 0.3785], ["Be", 0.2198, 0.5772, 0.6309], ["O", 0.2933, 0.9214, 0.6616], ["N", 0.917, 0.2596, 0.4627], ["O", 0.1177, 0.6401, 0.6332], ["Be", 0.1844, 0.9192, 0.2973], ["O", 0.1949, 0.3066, 0.2564], ["O", 0.2082, 0.2472, 0.7757], ["O", 0.3593, 0.7215, 0.6065], ["O", 0.961, 0.7584, 0.5377], ["Hf", 0.169, 0.8438, 0.7383], ["O", 0.8178, 0.3108, 0.3565], ["Hf", 0.6704, 0.7995, 0.4325], ["N", 0.7647, 0.4436, 0.2769], ["N", 0.0345, 0.599, 0.3866], ["O", 0.2001, 0.4326, 0.6432], ["O", 0.3062, 0.1525, 0.853], ["O", 0.4279, 0.9868, 0.8685], ["O", 0.2781, 0.8849, 0.5637], ["O", 0.4764, 0.7038, 0.4791], ["Hf", 0.4082, 0.7227, 0.774], ["Be", 0.3653, 0.2629, 0.6807], ["N", 0.7898, 0.39, 0.6002], ["Be", 0.4599, 0.6994, 0.3152], ["O", 0.0831, 0.1716, 0.5545], ["Be", 0.062, 0.3101, 0.4283], ["Be", 0.0054, 0.7407, 0.8377], ["O", 0.9931, 0.2979, 0.7958], ["O", 0.04, 0.1353, 0.8736], ["Be", 0.7474, 0.55, 0.3189], ["Be", 0.6125, 0.3443, 0.2561], ["Hf", 0.6597, 0.4698, 0.4611], ["Be", 0.1165, 0.0493, 0.6746], ["O", 0.4426, 0.9453, 0.4787], ["O", 0.2047, 0.2127, 0.6695], ["Hf", 0.0179, 0.7217, 0.453], ["O", 0.7785, 0.619, 0.6444], ["Hf", 0.5674, 0.3183, 0.5893], ["Be", 0.1375, 0.566, 0.4259], ["O", 0.6096, 0.4977, 0.5469], ["Be", 0.7197, 0.8908, 0.6116], ["Be", 0.4281, 0.1262, 0.862], ["Hf", 0.117, 0.0573, 0.3966], ["Hf", 0.1779, 0.3997, 0.3246], ["O", 0.2116, 0.5224, 0.7569], ["N", 0.8633, 0.5092, 0.4738], ["N", 0.6748, 0.1397, 0.7457], ["Be", 0.6777, 0.3374, 0.3352], ["O", 0.757, 0.7848, 0.7334], ["N", 0.7043, 0.4671, 0.3805], ["Hf", 0.7436, 0.9696, 0.7301], ["O", 0.1077, 0.9635, 0.6226], ["Hf", 0.141, 0.6596, 0.3124], ["Hf", 0.1039, 0.4977, 0.828], ["O", 0.9174, 0.1356, 0.6897], ["O", 0.7936, 0.1347, 0.8673], ["Hf", 0.7838, 0.2031, 0.6493], ["O", 0.9931, 0.6632, 0.7309], ["Hf", 0.6087, 0.6065, 0.6941], ["N", 0.6062, 0.8702, 0.7992], ["Hf", 0.4817, 0.0538, 0.7021], ["O", 0.5483, 0.6811, 0.367], ["Be", 0.5095, 0.7734, 0.6426], ["O", 0.2942, 0.8808, 0.3224], ["Hf", 0.0995, 0.3144, 0.7196], ["Be", 0.8889, 0.5513, 0.7735], ["Hf", 0.0694, 0.9727, 0.5408], ["N", 0.6467, 0.9511, 0.6529], ["Be", 0.86, 0.4679, 0.3978], ["N", 0.3753, 0.8821, 0.7582], ["Be", 0.2673, 0.9964, 0.6076], ["N", 0.299, 0.6161, 0.317], ["N", 0.3465, 0.1673, 0.4231], ["N", 0.1611, 0.8674, 0.8226], ["O", 0.1019, 0.982, 0.7328], ["Be", 0.9334, 0.153, 0.8317], ["O", 0.9488, 0.3776, 0.686], ["N", 0.5191, 0.2234, 0.3031], ["O", 0.7663, 0.4372, 0.7407], ["O", 0.6186, 0.7234, 0.6128], ["O", 0.3129, 0.4691, 0.5338], ["Be", 0.4038, 0.5363, 0.484], ["O", 0.4622, 0.4666, 0.4414], ["Hf", 0.1032, 0.031, 0.8181], ["Be", 0.577, 0.0025, 0.4451], ["O", 0.575, 0.1577, 0.6318], ["Hf", 0.8128, 0.3337, 0.5187], ["N", 0.2143, 0.0675, 0.3206], ["N", 0.7074, 0.9865, 0.4631], ["O", 0.1709, 0.939, 0.4751], ["O", 0.8396, 0.9132, 0.5692], ["O", 0.9014, 0.0142, 0.7916], ["O", 0.4731, 0.6824, 0.6983], ["Hf", 0.6062, 0.0431, 0.8249], ["N", 0.6014, 0.2623, 0.5049], ["Be", 0.7047, 0.7915, 0.3201], ["N", 0.0383, 0.1969, 0.3777], ["Hf", 0.2584, 0.3223, 0.5892], ["O", 0.4644, 0.3949, 0.644], ["N", 0.0308, 0.4489, 0.2803], ["N", 0.578, 0.2577, 0.8286], ["Hf", 0.8848, 0.0927, 0.5123], ["Hf", 0.3352, 0.2583, 0.2808], ["O", 0.9131, 0.8085, 0.8324], ["H", 0.9964, 0.7559, 0.2416], ["H", 0.528, 0.4468, 0.1993], ["H", 0.5908, 0.7998, 0.2374], ["H", 0.0475, 0.4402, 0.2391], ["H", 0.6429, 0.3284, 0.8578], ["H", 0.227, 0.4763, 0.9164], ["H", 0.1081, 0.2254, 0.8895], ["H", 0.7967, 0.1114, 0.906]]}, "structure_after_r2scan": {"lattice_angstrom": [[11.0, 0.0, 0.0], [-5.5, 9.526, 0.0], [0.0, 0.0, 23.947]], "sites_fractional": [["Mo", 0.1435, 0.7089, 0.0596], ["S", 0.812, 0.3752, 0.9927], ["S", 0.809, 0.3744, 0.1237], ["Mo", 0.31, 0.0404, 0.0576], ["S", 0.9782, 0.7087, 0.9931], ["S", 0.9755, 0.708, 0.1239], ["Mo", 0.1441, 0.2081, 0.0584], ["S", 0.8115, 0.8761, 0.9924], ["S", 0.8098, 0.8746, 0.1233], ["Mo", 0.3105, 0.5412, 0.0585], ["S", 0.9777, 0.21, 0.9939], ["S", 0.9774, 0.2077, 0.1241], ["Mo", 0.4761, 0.8742, 0.0581], ["S", 0.1424, 0.5432, 0.9948], ["S", 0.1444, 0.5415, 0.1246], ["Mo", 0.4777, 0.3745, 0.0576], ["S", 0.1433, 0.0411, 0.9929], ["S", 0.1443, 0.0413, 0.1236], ["Mo", 0.6441, 0.7091, 0.0572], ["S", 0.3109, 0.3742, 0.9933], ["S", 0.3117, 0.3747, 0.1233], ["Mo", 0.8109, 0.0417, 0.0583], ["S", 0.4757, 0.7077, 0.9924], ["S", 0.478, 0.7084, 0.1232], ["Mo", 0.6443, 0.208, 0.0574], ["S", 0.3082, 0.8724, 0.9932], ["S", 0.3113, 0.876, 0.124], ["Mo", 0.811, 0.5414, 0.0579], ["S", 0.4771, 0.2071, 0.9919], ["S", 0.4772, 0.2066, 0.1219], ["Mo", 0.9769, 0.875, 0.0582], ["S", 0.6447, 0.5418, 0.9922], ["S", 0.6446, 0.5433, 0.122], ["Mo", 0.9767, 0.3749, 0.0592], ["S", 0.6431, 0.0401, 0.9929], ["S", 0.6436, 0.0415, 0.1232], ["O", 0.1808, 0.662, 0.4793], ["O", 0.7874, 0.702, 0.3151], ["Be", 0.6846, 0.2828, 0.7699], ["Be", 0.8343, 0.8401, 0.7951], ["O", 0.9782, 0.9898, 0.4699], ["Be", 0.9456, 0.7728, 0.3275], ["O", 0.8347, 0.1736, 0.5723], ["Hf", 0.7639, 0.6803, 0.5675], ["Hf", 0.3925, 0.0879, 0.4985], ["O", 0.5221, 0.4955, 0.7642], ["Hf", 0.3556, 0.7568, 0.5217], ["Be", 0.3048, 0.8487, 0.838], ["Be", 0.2612, 0.7911, 0.6205], ["O", 0.1896, 0.4518, 0.4177], ["Be", 0.8744, 0.3905, 0.2962], ["Hf", 0.9197, 0.5259, 0.6625], ["N", 0.4285, 0.1911, 0.7265], ["O", 0.9678, 0.572, 0.8328], ["O", 0.1775, 0.4186, 0.8886], ["O", 0.5909, 0.0606, 0.3903], ["O", 0.7721, 0.9191, 0.3629], ["Hf", 0.822, 0.1249, 0.3895], ["O", 0.5034, 0.3638, 0.2245], ["N", 0.3489, 0.1593, 0.5718], ["N", 0.0514, 0.7715, 0.2792], ["Be", 0.3861, 0.3157, 0.4061], ["O", 0.7419, 0.6809, 0.4747], ["Hf", 0.4197, 0.0662, 0.3574], ["O", 0.0038, 0.8308, 0.388], ["N", 0.3678, 0.3764, 0.3471], ["O", 0.5934, 0.7781, 0.277], ["O", 0.284, 0.6908, 0.8443], ["Hf", 0.4189, 0.2987, 0.7922], ["Be", 0.4638, 0.5182, 0.3801], ["Be", 0.2306, 0.5764, 0.6331], ["O", 0.3018, 0.92, 0.6626], ["N", 0.924, 0.2554, 0.4631], ["O", 0.1277, 0.6385, 0.6362], ["Be", 0.1887, 0.9116, 0.2993], ["O", 0.198, 0.2956, 0.2568], ["O", 0.2158, 0.2443, 0.777], ["O", 0.3683, 0.721, 0.6084], ["O", 0.9624, 0.7467, 0.5386], ["Hf", 0.1744, 0.8392, 0.7385], ["O", 0.819, 0.3037, 0.3562], ["Hf", 0.6776, 0.7953, 0.4333], ["N", 0.7638, 0.4356, 0.2772], ["N", 0.0393, 0.5904, 0.3872], ["O", 0.2074, 0.4298, 0.6442], ["O", 0.3121, 0.1475, 0.8543], ["O", 0.4325, 0.9803, 0.87], ["O", 0.2808, 0.8799, 0.5644], ["O", 0.4821, 0.6998, 0.4796], ["Hf", 0.4146, 0.7183, 0.7757], ["Be", 0.3691, 0.2602, 0.6823], ["N", 0.7965, 0.384, 0.6015], ["Be", 0.4637, 0.691, 0.3158], ["O", 0.093, 0.1654, 0.5539], ["Be", 0.0689, 0.3049, 0.4284], ["Be", 0.0101, 0.7375, 0.8381], ["O", 0.0004, 0.2953, 0.7975], ["O", 0.0487, 0.1347, 0.8753], ["Be", 0.749, 0.5439, 0.3195], ["Be", 0.6122, 0.335, 0.2562], ["Hf", 0.6599, 0.4588, 0.4615], ["Be", 0.1213, 0.0456, 0.6755], ["O", 0.4498, 0.9393, 0.4816], ["O", 0.2092, 0.2089, 0.6703], ["Hf", 0.0241, 0.7134, 0.4535], ["O", 0.781, 0.6096, 0.6456], ["Hf", 0.5733, 0.3125, 0.5918], ["Be", 0.1424, 0.5579, 0.4269], ["O", 0.6116, 0.4881, 0.5479], ["Be", 0.7278, 0.8847, 0.612], ["Be", 0.4333, 0.1195, 0.8623], ["Hf", 0.1212, 0.0498, 0.3987], ["Hf", 0.1789, 0.3894, 0.324], ["O", 0.2168, 0.5191, 0.7577], ["N", 0.8654, 0.5021, 0.4733], ["N", 0.681, 0.131, 0.7485], ["Be", 0.6812, 0.3298, 0.3358], ["O", 0.7624, 0.7804, 0.7353], ["N", 0.7063, 0.4599, 0.3806], ["Hf", 0.7503, 0.967, 0.731], ["O", 0.1146, 0.9605, 0.6235], ["Hf", 0.1467, 0.6535, 0.3132], ["Hf", 0.1094, 0.4952, 0.8284], ["O", 0.9252, 0.1313, 0.6913], ["O", 0.8026, 0.1293, 0.869], ["Hf", 0.7914, 0.1984, 0.6492], ["O", 0.9972, 0.6592, 0.7322], ["Hf", 0.6143, 0.6027, 0.6952], ["N", 0.6122, 0.8638, 0.8023], ["Hf", 0.488, 0.0521, 0.7045], ["O", 0.5513, 0.6755, 0.3676], ["Be", 0.5184, 0.7714, 0.644], ["O", 0.2988, 0.8727, 0.3244], ["Hf", 0.1059, 0.3113, 0.7199], ["Be", 0.8942, 0.5467, 0.7747], ["Hf", 0.0697, 0.9594, 0.5418], ["N", 0.6565, 0.9467, 0.6534], ["Be", 0.8633, 0.4604, 0.3988], ["N", 0.3798, 0.876, 0.7596], ["Be", 0.2741, 0.9944, 0.6084], ["N", 0.302, 0.607, 0.3153], ["N", 0.3524, 0.1633, 0.4255], ["N", 0.1668, 0.8633, 0.8227], ["O", 0.1084, 0.9782, 0.7336], ["Be", 0.9422, 0.1507, 0.8326], ["O", 0.9564, 0.3731, 0.6869], ["N", 0.5219, 0.2133, 0.3031], ["O", 0.7744, 0.4292, 0.7426], ["O", 0.6238, 0.7173, 0.6141], ["O", 0.3176, 0.4682, 0.5355], ["Be", 0.409, 0.5329, 0.4852], ["O", 0.4638, 0.4605, 0.4424], ["Hf", 0.1096, 0.0277, 0.8184], ["Be", 0.5829, 0.9974, 0.4471], ["O", 0.5834, 0.1531, 0.6344], ["Hf", 0.8199, 0.3306, 0.5198], ["N", 0.2199, 0.0596, 0.3228], ["N", 0.7143, 0.9818, 0.4638], ["O", 0.1746, 0.9326, 0.4756], ["O", 0.8459, 0.9057, 0.5699], ["O", 0.9082, 0.0122, 0.7929], ["O", 0.4796, 0.6802, 0.6998], ["Hf", 0.6126, 0.0358, 0.828], ["N", 0.6081, 0.2562, 0.5067], ["Be", 0.7085, 0.7857, 0.3211], ["N", 0.0434, 0.1893, 0.3788], ["Hf", 0.2651, 0.3181, 0.5896], ["O", 0.4698, 0.392, 0.646], ["N", 0.0326, 0.441, 0.2804], ["N", 0.5842, 0.2493, 0.8301], ["Hf", 0.8942, 0.0904, 0.5126], ["Hf", 0.3391, 0.2501, 0.2829], ["O", 0.9189, 0.8069, 0.8348], ["H", 0.9989, 0.7501, 0.2425], ["H", 0.5332, 0.4552, 0.2091], ["H", 0.5963, 0.8012, 0.2384], ["H", 0.0529, 0.4361, 0.2391], ["H", 0.6465, 0.3208, 0.8597], ["H", 0.2522, 0.4887, 0.9111], ["H", 0.1199, 0.227, 0.8886], ["H", 0.8122, 0.1031, 0.9065]]}, "definitions": "The barrier for holes is the channel's valence edge less the insulator's, and that for electrons is the insulator's conduction edge less the channel's. By our own rule, the glass's valence edge passes over one filled level for every 20 anions, which in oxides usually puts it 0.2 to 0.7 eV under the highest, and with nitrogen can put it further. Its conduction edge passes over up to as many empty levels that are spread over fewer than ten atoms.", "run_times": ["r²SCAN and HSE06 on the channel in our DFT code, 2 runs (3 to 12 atoms): 8 to 30 s each on 16 vCPUs (AMD EPYC, Intel Xeon).", "melt, quench and vibrations of the glass with PET-MAD, 6 runs (120 atoms): 2,384 to 2,789 s each on 4 vCPUs (AMD EPYC).", "r²SCAN relaxation of the glass in our DFT code, 6 runs (120 atoms): 161 to 2,088 s each on 16 vCPUs (AMD EPYC, Intel Xeon).", "levels of the glass in our DFT code, once with HSE06 and twice with dielectric-dependent PBE0, 6 runs (120 atoms): 482 to 999 s each on 16 vCPUs (AMD EPYC, Intel Xeon).", "melt and quench of the film with PET-MAD, 16 runs (145 atoms): 2,393 to 2,933 s each on 4 vCPUs (AMD EPYC).", "relaxation of the sheet on the film with PET-MAD and D3, 16 runs (181 atoms): 491 to 1,113 s each on 4 vCPUs (AMD EPYC).", "r²SCAN+rVV10 relaxation of the stack in our DFT code, 16 runs (181 atoms): 78 to 226 s each on 16 vCPUs (AMD EPYC, Intel Xeon)."]}